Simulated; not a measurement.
{"series": "Ions by the loss of X from GaIX, in the gas", "what_changes": "the ligand X", "about": "These values are gathered from the members' own records, and the series may have further members that aren't given here. A pair of members is compared in the methods that have both. The methods disagree on it if two put it in opposite orders, each by more than any stated margin, and it's otherwise too close to tell if one is within that margin. Signs are counted likewise. A percentage is null where the mean size is within the margin. Agreement between methods doesn't show that they're right.", "quantities": [{"quantity": "the threshold at 0 K of dissociative attachment, with the electron on what is lost, in eV", "methods_and_checks": ["A threshold is the least energy that an electron has to bring for the parts at rest, with no barrier or resonance calculated, and a negative one means that the step gives out energy. Single points in PySCF, in a triple-zeta basis with diffuse functions (quadruple zeta for CCSD(T)), on ωB97X-D3(BJ) structures, with a shared spin–orbit shift and, unless the value is vertical, zero-point energy. A member may never have been made. Each ion has the lowest form that any start reached. Other isomers weren't searched for, and may lie lower. Thresholds of attachment aren't checked against measurements."], "members": [{"member": "e⁻ + GaHI → GaI + H⁻ (X = H)", "ωB97M-V": 0.26, "PBE0-D3(BJ)": 0.47, "r²SCAN-D4": 0.54, "B2GP-PLYP-D3(BJ)": 0.47, "CCSD(T)": 0.31}, {"member": "e⁻ + GaMeI → GaI + CH3⁻ (X = Me)", "ωB97M-V": 0.86, "PBE0-D3(BJ)": 1.06, "r²SCAN-D4": 1.08, "B2GP-PLYP-D3(BJ)": 0.95, "CCSD(T)": 0.85}, {"member": "e⁻ + GaFI → GaI + F⁻ (X = F)", "ωB97M-V": -0.11, "PBE0-D3(BJ)": 0.02, "r²SCAN-D4": 0.18, "B2GP-PLYP-D3(BJ)": -0.08, "CCSD(T)": -0.07}, {"member": "e⁻ + GaClI → GaI + Cl⁻ (X = Cl)", "ωB97M-V": -1.42, "PBE0-D3(BJ)": -1.24, "r²SCAN-D4": -1.16, "B2GP-PLYP-D3(BJ)": -1.33, "CCSD(T)": -1.39}, {"member": "e⁻ + GaBrI → GaI + Br⁻ (X = Br)", "ωB97M-V": -1.68, "PBE0-D3(BJ)": -1.49, "r²SCAN-D4": -1.42, "B2GP-PLYP-D3(BJ)": -1.56, "CCSD(T)": -1.67}, {"member": "e⁻ + GaI2 → GaI + I⁻ (X = I)", "ωB97M-V": -2.0, "PBE0-D3(BJ)": -1.77, "r²SCAN-D4": -1.72, "B2GP-PLYP-D3(BJ)": -1.81, "CCSD(T)": -1.97}], "agreement": {"margin": 0.05, "all methods": {"on_each_member's_sign": {"agree": 5, "disagree": 1}, "on_each_pair's_order": {"agree": 15, "disagree": 0}}, "PBE0-D3(BJ) against ωB97M-V": {"on_each_member's_sign": {"agree": 5, "disagree": 0, "too_close_to_tell": 1}, "on_each_pair's_order": {"agree": 15, "disagree": 0}, "mean_difference": 0.19, "mean_absolute_difference_as_percent_of_the_mean_size": 18.0, "mean_absolute_difference_in_changes_between_members_as_percent_of_their_mean_size": 2.8}, "r²SCAN-D4 against ωB97M-V": {"on_each_member's_sign": {"agree": 5, "disagree": 1}, "on_each_pair's_order": {"agree": 15, "disagree": 0}, "mean_difference": 0.265, "mean_absolute_difference_as_percent_of_the_mean_size": 25.1, "mean_absolute_difference_in_changes_between_members_as_percent_of_their_mean_size": 2.0}, "B2GP-PLYP-D3(BJ) against ωB97M-V": {"on_each_member's_sign": {"agree": 6, "disagree": 0}, "on_each_pair's_order": {"agree": 15, "disagree": 0}, "mean_difference": 0.122, "mean_absolute_difference_as_percent_of_the_mean_size": 11.5, "mean_absolute_difference_in_changes_between_members_as_percent_of_their_mean_size": 5.7}, "CCSD(T) against ωB97M-V": {"on_each_member's_sign": {"agree": 6, "disagree": 0}, "on_each_pair's_order": {"agree": 15, "disagree": 0}, "mean_difference": 0.025, "mean_absolute_difference_as_percent_of_the_mean_size": 2.7, "mean_absolute_difference_in_changes_between_members_as_percent_of_their_mean_size": 1.8}}}, {"quantity": "the threshold at 0 K of dissociative ionisation, in eV", "methods_and_checks": ["A threshold is the least energy that an electron has to bring for the parts at rest, with no barrier or resonance calculated, and a negative one means that the step gives out energy. Single points in PySCF, in a triple-zeta basis with diffuse functions (quadruple zeta for CCSD(T)), on ωB97X-D3(BJ) structures, with a shared spin–orbit shift and, unless the value is vertical, zero-point energy. A member may never have been made. Each ion has the lowest form that any start reached. Other isomers weren't searched for, and may lie lower. The check that follows covers only the members that are marked as within it. On 16 measured thresholds of dissociative ionisation (of halomethanes, three hydrides and three carbonyls), ωB97M-V is off by a mean of 0.25 eV (2.1%), which passes the limit of 3% that was set beforehand, as do its trends."], "members": [{"member": "e⁻ + GaHI → GaI⁺ + H + 2 e⁻ (X = H)", "ωB97M-V": 10.1, "PBE0-D3(BJ)": 10.08, "r²SCAN-D4": 10.26, "B2GP-PLYP-D3(BJ)": 10.0, "CCSD(T)": 10.13}, {"member": "e⁻ + GaMeI → GaI⁺ + CH3 + 2 e⁻ (X = Me)", "ωB97M-V": 9.99, "PBE0-D3(BJ)": 10.01, "r²SCAN-D4": 10.0, "B2GP-PLYP-D3(BJ)": 9.92, "CCSD(T)": 10.0}, {"member": "e⁻ + GaFI → GaI⁺ + F + 2 e⁻ (X = F)", "ωB97M-V": 12.3, "PBE0-D3(BJ)": 12.26, "r²SCAN-D4": 12.51, "B2GP-PLYP-D3(BJ)": 12.29, "CCSD(T)": 12.36}, {"member": "e⁻ + GaClI → GaI⁺ + Cl + 2 e⁻ (X = Cl)", "ωB97M-V": 11.24, "PBE0-D3(BJ)": 11.3, "r²SCAN-D4": 11.46, "B2GP-PLYP-D3(BJ)": 11.2, "CCSD(T)": 11.23}, {"member": "e⁻ + GaBrI → GaI⁺ + Br + 2 e⁻ (X = Br)", "ωB97M-V": 10.63, "PBE0-D3(BJ)": 10.8, "r²SCAN-D4": 10.96, "B2GP-PLYP-D3(BJ)": 10.69, "CCSD(T)": 10.69}, {"member": "e⁻ + GaI2 → GaI⁺ + I + 2 e⁻ (X = I)", "ωB97M-V": 10.01, "PBE0-D3(BJ)": 10.22, "r²SCAN-D4": 10.33, "B2GP-PLYP-D3(BJ)": 10.12, "CCSD(T)": 10.06}], "agreement": {"margin": 0.05, "all methods": {"on_each_member's_sign": {"agree": 6, "disagree": 0}, "on_each_pair's_order": {"agree": 13, "disagree": 1, "too_close_to_tell": 1}}, "PBE0-D3(BJ) against ωB97M-V": {"on_each_member's_sign": {"agree": 6, "disagree": 0}, "on_each_pair's_order": {"agree": 13, "disagree": 1, "too_close_to_tell": 1}, "mean_difference": 0.0667, "mean_absolute_difference_as_percent_of_the_mean_size": 0.8, "mean_absolute_difference_in_changes_between_members_as_percent_of_their_mean_size": 11.8}, "r²SCAN-D4 against ωB97M-V": {"on_each_member's_sign": {"agree": 6, "disagree": 0}, "on_each_pair's_order": {"agree": 13, "disagree": 1, "too_close_to_tell": 1}, "mean_difference": 0.208, "mean_absolute_difference_as_percent_of_the_mean_size": 1.9, "mean_absolute_difference_in_changes_between_members_as_percent_of_their_mean_size": 13.3}, "B2GP-PLYP-D3(BJ) against ωB97M-V": {"on_each_member's_sign": {"agree": 6, "disagree": 0}, "on_each_pair's_order": {"agree": 13, "disagree": 1, "too_close_to_tell": 1}, "mean_difference": -0.00833, "mean_absolute_difference_as_percent_of_the_mean_size": 0.6, "mean_absolute_difference_in_changes_between_members_as_percent_of_their_mean_size": 9.3}, "CCSD(T) against ωB97M-V": {"on_each_member's_sign": {"agree": 6, "disagree": 0}, "on_each_pair's_order": {"agree": 14, "disagree": 0, "too_close_to_tell": 1}, "mean_difference": 0.0333, "mean_absolute_difference_as_percent_of_the_mean_size": 0.3, "mean_absolute_difference_in_changes_between_members_as_percent_of_their_mean_size": 3.3}}}, {"quantity": "the threshold at 0 K of dissociative attachment, with the electron on what remains, in eV", "methods_and_checks": ["A threshold is the least energy that an electron has to bring for the parts at rest, with no barrier or resonance calculated, and a negative one means that the step gives out energy. Single points in PySCF, in a triple-zeta basis with diffuse functions (quadruple zeta for CCSD(T)), on ωB97X-D3(BJ) structures, with a shared spin–orbit shift and, unless the value is vertical, zero-point energy. A member may never have been made. Each ion has the lowest form that any start reached. Other isomers weren't searched for, and may lie lower. Thresholds of attachment aren't checked against measurements."], "members": [{"member": "e⁻ + GaHI → GaI⁻ + H (X = H)", "ωB97M-V": 0.54, "PBE0-D3(BJ)": 0.5, "r²SCAN-D4": 0.6, "B2GP-PLYP-D3(BJ)": 0.53, "CCSD(T)": 0.53}, {"member": "e⁻ + GaMeI → GaI⁻ + CH3 (X = Me)", "ωB97M-V": 0.43, "PBE0-D3(BJ)": 0.43, "r²SCAN-D4": 0.34, "B2GP-PLYP-D3(BJ)": 0.44, "CCSD(T)": 0.4}, {"member": "e⁻ + GaFI → GaI⁻ + F (X = F)", "ωB97M-V": 2.74, "PBE0-D3(BJ)": 2.68, "r²SCAN-D4": 2.85, "B2GP-PLYP-D3(BJ)": 2.82, "CCSD(T)": 2.77}, {"member": "e⁻ + GaClI → GaI⁻ + Cl (X = Cl)", "ωB97M-V": 1.68, "PBE0-D3(BJ)": 1.72, "r²SCAN-D4": 1.8, "B2GP-PLYP-D3(BJ)": 1.72, "CCSD(T)": 1.63}, {"member": "e⁻ + GaBrI → GaI⁻ + Br (X = Br)", "ωB97M-V": 1.06, "PBE0-D3(BJ)": 1.22, "r²SCAN-D4": 1.3, "B2GP-PLYP-D3(BJ)": 1.22, "CCSD(T)": 1.09}, {"member": "e⁻ + GaI2 → GaI⁻ + I (X = I)", "ωB97M-V": 0.44, "PBE0-D3(BJ)": 0.64, "r²SCAN-D4": 0.67, "B2GP-PLYP-D3(BJ)": 0.65, "CCSD(T)": 0.46}], "agreement": {"margin": 0.05, "all methods": {"on_each_member's_sign": {"agree": 6, "disagree": 0}, "on_each_pair's_order": {"agree": 13, "disagree": 1, "too_close_to_tell": 1}}, "PBE0-D3(BJ) against ωB97M-V": {"on_each_member's_sign": {"agree": 6, "disagree": 0}, "on_each_pair's_order": {"agree": 13, "disagree": 1, "too_close_to_tell": 1}, "mean_difference": 0.05, "mean_absolute_difference_as_percent_of_the_mean_size": 7.3, "mean_absolute_difference_in_changes_between_members_as_percent_of_their_mean_size": 12.3}, "r²SCAN-D4 against ωB97M-V": {"on_each_member's_sign": {"agree": 6, "disagree": 0}, "on_each_pair's_order": {"agree": 13, "disagree": 1, "too_close_to_tell": 1}, "mean_difference": 0.112, "mean_absolute_difference_as_percent_of_the_mean_size": 12.3, "mean_absolute_difference_in_changes_between_members_as_percent_of_their_mean_size": 13.7}, "B2GP-PLYP-D3(BJ) against ωB97M-V": {"on_each_member's_sign": {"agree": 6, "disagree": 0}, "on_each_pair's_order": {"agree": 13, "disagree": 1, "too_close_to_tell": 1}, "mean_difference": 0.0817, "mean_absolute_difference_as_percent_of_the_mean_size": 7.4, "mean_absolute_difference_in_changes_between_members_as_percent_of_their_mean_size": 10.1}, "CCSD(T) against ωB97M-V": {"on_each_member's_sign": {"agree": 6, "disagree": 0}, "on_each_pair's_order": {"agree": 14, "disagree": 0, "too_close_to_tell": 1}, "mean_difference": -0.00167, "mean_absolute_difference_as_percent_of_the_mean_size": 2.5, "mean_absolute_difference_in_changes_between_members_as_percent_of_their_mean_size": 3.9}}}]}